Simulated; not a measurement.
{"formula": "YSc2Al3", "space_group": "P4/mmm", "property": "electric field gradients and quadrupole couplings", "method": {"name": "r²SCAN", "program": "dft", "known_error": "In our tests on 74 crystals, 83 quadrupole couplings of various elements lay typically 10% from the measured ones, and within 25% four times in five, though small ones can be far off."}, "notes": ["The gradients are for atoms at rest. Vzz is the tensor's principal value of largest size. A coupling is the size of eQVzz/h, for the isotope's tabulated quadrupole moment Q (Stone, IAEA, INDC(NDS)-0833, 2021). A site's number counts its element's sites in the structure's order."], "caution": "Some of these results are doubtful; see the notes after them.", "values": {"sites": {"Y": {"Vzz_1e21_V_per_m2": -1.67, "asymmetry": 0.0}, "Sc": {"Vzz_1e21_V_per_m2": 0.18, "asymmetry": 0.0, "isotope": "45Sc", "quadrupole_coupling_size_MHz": 0.95, "highest_NQR_line_MHz": 0.204}, "Al1": {"Vzz_1e21_V_per_m2": 0.25, "asymmetry": 0.0, "Vzz_axis": "along c (towards a neighbouring Al)", "isotope": "27Al", "quadrupole_coupling_size_MHz": 0.902, "highest_NQR_line_MHz": 0.271}, "Al2": {"Vzz_1e21_V_per_m2": -0.29, "asymmetry": 0.0, "Vzz_axis": "along c (towards a neighbouring Al)", "isotope": "27Al", "quadrupole_coupling_size_MHz": 1.04, "highest_NQR_line_MHz": 0.313}}}, "structure": {"cell": {"a": 3.453, "c": 10.332}, "sites": [["Y", "1a", 0, 0, 0], ["Sc", "2g", 0, 0, 0.342], ["Al", "1d", 0.5, 0.5, 0.5], ["Al", "2h", 0.5, 0.5, 0.1874]], "relaxed_in": "r²SCAN", "starting_structure": "a calculated one from the Alexandria database"}, "ground_state": {"method": "r²SCAN", "program": "dft", "energy_above_hull_meV_per_atom": 27, "magnetic_order": "none"}, "notes_on_the_results": {"notes": ["By Löwdin's projections, Al1's p orbital along the axis of Vzz holds 0.80 electrons, and the two across it 0.84 each on average; Al2's p orbital along the axis of Vzz holds 0.81 electrons, and the two across it 0.80 each on average. These counts move charge from anions to cations, so they compare only between sites with like neighbours, and to about 0.03 electron. In our tests an imbalance of under 0.2 electron followed the gradient poorly.", "At Y and Sc, a coarser mesh of k-points may change the gradient by up to a quarter, or by 0.04 × 10²¹ V/m² where it is small."]}, "run_times": {"this_property": ["r²SCAN single point with electric field gradients (6 atoms, 3,240 k-points): 7 s on 16 vCPUs (AMD EPYC).", "r²SCAN single point with electric field gradients (6 atoms, 1,568 k-points): 11 s on 4 vCPUs (AMD EPYC).", "r²SCAN single point (6 atoms, 726 k-points): 9 s on 4 vCPUs (AMD EPYC).", "Together these used 3.2 vCPU-minutes."]}}